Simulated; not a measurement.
{"formula": "Ni3FeSe8", "space_group": "C2/m", "property": "magnetic ground state among collinear orders", "method": {"name": "r²SCAN+rVV10", "program": "dft", "known_error": "On metals of V to Ni other than oxides and halides in our tests, it told rightly whether a magnet has a net moment or is an antiferromagnet in 82 of 96, made strong magnets' net moments 14% too large on average, and gave moments to 13 of 22 that have no magnetic order. Its competing phases and elements may have used any of our builds. Put on one zero, their energies agreed within 0.13 meV per atom in nine of ten, but about one magnetic run in fifty ended in another state."}, "notes": ["The moments are spins alone, and a site's is that within a sphere whose radius is about 0.4 of its atom's shortest bond.", "A label such as Ni1 counts that element's sites, in the structure's order.", "Plain r²SCAN's moments in the antiferromagnetic metals that we tested were about right where the measured ones are large, but 1 to 2 μB too high where those are about 2 μB or less. Plain r²SCAN also gives moments, small or large, to many metals that have no magnetic order.", "Without a U, r²SCAN+rVV10 can turn an insulating sulfide or selenide with moments into a metal, as r²SCAN did GaV₄S₈ in our tests, though most such metals had no gap in HSE06 either."], "caution": "Some of these results are doubtful; see the notes after them.", "structure": {"cell": {"a": 12.234, "b": 7.068, "c": 5.101, "beta": 89.58}, "sites": [["Ni", "2a", 0, 0, 0], ["Ni", "4e", 0.25, 0.25, 0], ["Fe", "2b", 0, 0.5, 0], ["Se", "4i", 0.1659, 0, 0.2353], ["Se", "4i", 0.3343, 0, 0.7548], ["Se", "8j", 0.0843, 0.2511, 0.7545]], "relaxed_in": "r²SCAN+rVV10", "starting_structure": "a calculated one from the Alexandria database"}, "values": {"magnetic_order": "antiferromagnetic", "kind_of_order_is_decided_in_this_method": true, "net_moment_μB_per_formula_unit": 0.0, "site_moments_μB": {"Ni1": [0.1, -0.1], "Ni2": [0.09, -0.09], "Fe": [1.78, -1.78]}, "list_of_orders": [{"order": "the ground state's order (spins opposed in all of the Fe–Fe pairs at 5.08 Å and none at 7.07 Å)", "energy_meV_per_magnetic_atom": -5.0}, {"order": "parallel spins", "energy_meV_per_magnetic_atom": 0}, {"order": "spins opposed in none of the Fe–Fe pairs at 5.08 Å and 2/3 at 7.07 Å", "energy_meV_per_magnetic_atom": 8.6}, {"order": "spins opposed in half of the Fe–Fe pairs at 5.08 Å and 2/3 at 7.07 Å", "energy_meV_per_magnetic_atom": 9.0}]}, "ground_state": {"method": "r²SCAN+rVV10", "program": "dft", "energy_above_hull_meV_per_atom": 33}, "notes_on_the_results": {"notes": ["By their coarse meshes of k-points, the list's energies can be several meV off.", "The crystal's relaxation moved far from the starting structure.", "The crystal's structure is within 0.1 Å of space group P-3m1.", "Spins are opposed in all of the Fe–Fe pairs at 5.10 Å and in none at 7.07 Å. The spins form alternating (001) layers, 5.1 Å apart.", "This is the lowest state found from 21 collinear starts. The list's distances and energies, per Fe, are from rougher runs with fewer k-points, on the structure relaxed from parallel spins. With the two compared states relaxed and with the full k-points, this state lies 6.7 meV per Fe below parallel spins. The list leaves out further states, from +2.1 up."]}}